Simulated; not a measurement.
{"formula": "Ti(SO3)2", "space_group": "P2_1/c", "property": "band gap", "method": {"name": "HSE06, without phonons or spin–orbit coupling, but for the values that name the coupling", "program": "dft", "known_error": "In our tests on 25 oxides of early transition metals to which it gave 2 to 4 eV, HSE06 missed the measured gap, mostly an edge of absorption, by 0.4 eV on average, and was usually too wide."}, "notes": ["Coordinates of k are in the reciprocal axes of the conventional cell."], "values": {"band_gap_eV": 3.23, "gap_type": "indirect, but nearly direct", "valence_top_at": "Γ", "conduction_bottom_at": "zone-boundary point k = (0.5, 0, 0)", "least_direct_gap_eV": 3.25, "least_direct_gap_at": "Γ", "band_gap_with_spin_orbit_eV": 3.23}, "structure": {"cell": {"a": 4.69, "b": 8.009, "c": 6.809, "beta": 111.29}, "sites": [["Ti", "2a", 0, 0, 0], ["S", "4e", 0.3538, 0.1366, 0.6832], ["O", "4e", 0.1263, 0.0449, 0.7573], ["O", "4e", 0.2433, 0.1803, 0.1608], ["O", "4e", 0.3509, 0.6503, 0.6195]], "relaxed_in": "r²SCAN+U (U = 1.4 eV on Ti)", "starting_structure": "a guess, made by putting other elements into another crystal's structure, and relaxing or resizing it with learned potentials"}, "ground_state": {"method": "r²SCAN+U", "program": "dft", "energy_above_hull_meV_per_atom": 62, "band_gap_eV": 2.28, "magnetic_order": "none"}, "notes_on_the_results": {"notes": ["Spin–orbit coupling doesn't change the gap in r²SCAN on this structure, and so is taken not to change HSE06's."]}, "run_times": {"this_property": ["HSE06 single point with band energies (18 atoms, 40 k-points, bands at 8 k-points): 19 s on 16 vCPUs (AMD EPYC).", "r²SCAN single point (18 atoms, 40 k-points): 12 s on 4 vCPUs (AMD EPYC).", "r²SCAN single point (18 atoms, 162 k-points): 7 s on 16 vCPUs (AMD EPYC).", "r²SCAN single point with band energies (18 atoms, 40 k-points, bands at 103 k-points): 11 s on 16 vCPUs (AMD EPYC).", "r²SCAN single point with band energies (18 atoms, 40 k-points, bands at 19 k-points): 9 s on 4 vCPUs (AMD EPYC).", "r²SCAN+SOC single point with band energies (18 atoms, 40 k-points, with a search for the band edges over many further k-points): 12 s on 16 vCPUs (AMD EPYC).", "Together these used 14 vCPU-minutes.", "Of these, the runs added for a hybrid functional (methods run: HSE06) used 5.1 vCPU-minutes.", "Of these, the runs added for a study of the band edges with spin–orbit coupling (methods run: r²SCAN, r²SCAN+SOC) used 9.4 vCPU-minutes.", "A calculation may also rest on runs that weren't added for it."]}}